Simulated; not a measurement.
{"formula": "Sr3ThTe7", "space_group": "Imm2", "property": "relaxed structure and formation energy", "method": {"name": "r²SCAN+rVV10", "program": "our DFT code"}, "notes": ["A learned potential took the relaxation's first steps, and DFT finished it. No distortion of lower symmetry was looked for, except any that an order of spins or orbitals brings, so the crystal may be unstable against one.", "The values with spin–orbit coupling rest on a further run, with no atom moved. All the others leave it out. In our tests on ThN and ThTe, the coupling raised the formation energy by 0.01 eV per atom in our DFT code, but by 0.06 and 0.03 in VASP.", "The hull is built from a list of measured and predicted phases of these elements, in the same method. Most of those were relaxed by a learned potential and then loosely by DFT, which in a few left the potential's cell as it was.", "In our tests the cohesive energies of Th to Cm missed by up to 1 eV per atom.", "A label such as Sr1 counts that element's sites, in the structure's order.", "The formation energy is relative to fcc Sr (ferromagnetic in r²SCAN+rVV10, unlike the real metal; the moments lower that metal by about 8 meV per Sr atom), fcc Th and trigonal Te.", "Our list of phases has no other structure of this formula, so none was compared.", "Thorium has no stable isotope, so this crystal is radioactive."], "caution": "Some of these results are doubtful; see the notes after them.", "structure": {"cell": {"a": 6.108, "b": 12.793, "c": 9.945}, "sites": [["Sr", "2a", 0, 0, 0], ["Sr", "4d", 0, 0.2661, 0.2873], ["Th", "2b", 0, 0.5, 0.9072], ["Te", "2a", 0, 0, 0.3333], ["Te", "4c", 0.2563, 0, 0.6993], ["Te", "4d", 0, 0.2576, 0.9467], ["Te", "4d", 0, 0.393, 0.6042]], "relaxed_in": "r²SCAN+rVV10", "before_relaxation": {"source": "a guess, made by putting other elements into a structure that a learned potential had relaxed, and scaling its cell", "space_group": "Imm2", "cell": {"a": 6.077, "b": 13, "c": 9.983}, "sites": [["Sr", "2a", 0, 0, 0], ["Sr", "4d", 0, 0.2655, 0.2885], ["Th", "2b", 0, 0.5, 0.9137], ["Te", "2a", 0, 0, 0.3451], ["Te", "4c", 0.2549, 0, 0.6932], ["Te", "4d", 0, 0.264, 0.9478], ["Te", "4d", 0, 0.3963, 0.6205]]}}, "values": {"formation_energy_eV_per_atom": -1.451, "energy_above_hull_meV_per_atom": 77, "cohesive_energy_eV_per_atom": 4.15, "band_gap_eV": 0.0, "states_at_fermi_level_per_eV_per_atom": 0.27, "unenhanced_sommerfeld_coefficient_mJ_per_K2_per_mol_of_atoms": 0.63, "density_g_per_cm3": 5.93, "volume_Å3_per_atom": 35.32, "magnetic_order": "none", "formation_energy_with_spin_orbit_eV_per_atom": -1.446, "band_gap_with_spin_orbit_eV": 0.0, "states_at_fermi_level_with_spin_orbit_per_eV_per_atom": 0.27, "dimensions_of_bonding": 3, "is_polar": true, "nearest_neighbours_Å": {"Te–Te": 2.74, "Th–Te": 3.13, "Sr–Te": 3.31}, "neighbours": {"Sr1": "9 Te at 3.31 to 3.50 Å", "Sr2": "9 Te (7 at 3.39 to 3.54 and 2 at 4.10 Å)", "Th": "8 Te at 3.13 to 3.31 Å", "Te1": "2 Th at 3.14 Å and 3 Sr (1 at 3.31 and 2 at 3.43 Å)", "Te2": "2 Te at 2.98 and 3.13 Å, 1 Th at 3.26 Å and 3 Sr (1 at 3.38 and 2 at 3.45 Å)", "Te3": "1 Th at 3.13 Å and 4 Sr (1 at 3.34, 1 at 3.39 and 2 at 3.45 Å)", "Te4": "1 Te at 2.74 Å, 1 Th at 3.31 Å and 5 Sr (2 at 3.50, 1 at 3.54 and 2 at 4.10 Å)"}, "lowest_mixture_of_other_formulas": [{"formula": "SrTe", "space_group": "Fm-3m", "share_of_atoms": 0.545, "formation_energy_eV_per_atom": -2.04, "structure_is_from": "the Materials Project"}, {"formula": "ThTe3", "space_group": "P2_1/m", "share_of_atoms": 0.364, "formation_energy_eV_per_atom": -1.141, "structure_is_from": "the Materials Project"}, {"formula": "Te", "share_of_atoms": 0.091}], "energy_above_that_mixture_meV_per_atom": 77}, "notes_on_the_results": {"notes": ["The states at the Fermi level are averaged over about 0.1 eV. Its bands overlap so little that this average may be what gives it most of them, so they and the Sommerfeld coefficient are only rough.", "Through its 9 Te, Sr1 shares faces with 6 Sr and 2 Th, edges with 2 Sr, and corners with 4 Sr and 4 Th. Through its 9 Te, Sr2 shares faces with 3 Sr and 3 Th, edges with 7 Sr, and corners with 3 Sr and 1 Th. Through its 8 Te, Th shares faces with 8 Sr, and corners with 6 Sr and 2 Th.", "No moments survive from a start with parallel spins.", "It has no gap, as the valence and conduction bands overlap, by at least 0.20 eV.", "With spin–orbit coupling it has no gap, as the valence and conduction bands overlap by at least 0.19 eV. Without it there is none, as they overlap by at least 0.20 eV. The two overlaps come from different k-points, so a change in them needn't all be the coupling's."], "on_the_method": {"known_error": "On compounds with a large volume per atom in our tests, it missed measured formation enthalpies by 0.06 eV per atom and volumes by 1.7% on average. Its competing phases and elements may have used any of our builds. Put on one zero, their energies agreed within 0.13 meV per atom in nine of ten, but about one magnetic run in fifty ended in another state."}}, "run_times": {"relaxation_and_ground_state": ["The learned potential PET-MAD, first guess at the structure, which DFT may not use (11 atoms): 8 s on 4 vCPUs (Intel Xeon).", "Our DFT code, r²SCAN+rVV10 single point, 2 runs (11 atoms): 22 s (24 k-points, spin-polarised) and 44 s (96 k-points, light settings) on 4 vCPUs (Intel Xeon).", "Our DFT code, r²SCAN+rVV10 single point (11 atoms, 96 k-points, spin-polarised, light settings): 18 s on 16 vCPUs (Intel Xeon).", "Our DFT code, r²SCAN+rVV10 relaxation, 2 runs (11 atoms): 30 s (96 k-points, 8 steps) and 65 s (256 k-points, 6 steps) on 16 vCPUs (Intel Xeon).", "Our DFT code, r²SCAN+rVV10 single point with band energies, 3 runs (11 atoms, 135 k-points): from 20 s (bands at 31 k-points) to 45 s (bands at 122 k-points) on 16 vCPUs (Intel Xeon), summing to 88 s.", "Our DFT code, r²SCAN+rVV10 single point with density of states (11 atoms, 45 k-points, 360-point k-mesh for the density of states): 18 s on 16 vCPUs (AMD EPYC).", "Our DFT code, r²SCAN+rVV10+SOC single point with density of states (11 atoms, 45 k-points, 360-point k-mesh for the density of states): 3.2 min on 16 vCPUs (Intel Xeon).", "Our DFT code, r²SCAN+rVV10+SOC single point with band energies (11 atoms, 45 k-points, bands at 10 k-points): 28 s on 16 vCPUs (Intel Xeon).", "Together these used 2.0 vCPU-hours."]}}